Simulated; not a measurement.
{"formula": "Cs3CaCd2Br9", "space_group": "P-3m1", "property": "effective masses", "method": {"name": "r²SCAN+rVV10 without spin–orbit coupling or phonons, as the bare bands' conductivity masses, averaged over each edge's carriers at 300 K", "program": "The DFT code and BoltzTraP2 26.3.1", "known_error": "In our tests against HSE06 with spin–orbit coupling, r²SCAN's mean masses were 8% off for the electrons of 12 semiconductors and 13% off for the holes of nine, which were mostly too light."}, "notes": ["A carrier's mass is the harmonic mean over directions.", "The distance to the next band is the least at one k-point, among the states within 0.1 eV of the edge.", "Spin–orbit coupling splits a degenerate valence top, and can make the holes' density-of-states mass lighter.", "The remaining notes are on the crystal's structure and ground state.", "The gap of a halide in r²SCAN+rVV10 is typically 25 to 35% too narrow, by our tests."], "values": {"electron_mass_mₑ": 0.3, "electron_masses_by_direction_mₑ": {"in the ab plane": 0.27, "along c": 0.36}, "electron_density_of_states_mass_mₑ": 0.29, "effective_density_of_conduction_states_at_300_K_per_cm3": 3.9e+18, "conduction_bottom_at": "Γ", "distance_to_the_next_conduction_band_eV": 2.69, "hole_mass_mₑ": 1.9, "hole_masses_by_direction_mₑ": {"in the ab plane": 1.9, "along c": 2.0}, "hole_density_of_states_mass_mₑ": 6.9, "effective_density_of_valence_states_at_300_K_per_cm3": 4.5e+20, "valence_top_at": "A", "distance_to_the_next_valence_band_eV": 0.0}, "structure": {"cell": {"a": 7.843, "c": 9.61}, "sites": [["Cs", "1a", 0, 0, 0], ["Cs", "2d", "1/3", "2/3", 0.3303], ["Ca", "1b", 0, 0, 0.5], ["Cd", "2d", "1/3", "2/3", 0.8366], ["Br", "3e", 0.5, 0, 0], ["Br", "6i", 0.1695, 0.8305, 0.6706]], "relaxed_in": "r²SCAN+rVV10", "starting_structure": "a calculated one from the Alexandria database"}, "ground_state": {"method": "r²SCAN+rVV10", "program": "dft", "energy_above_hull_meV_per_atom": 13, "magnetic_order": "none"}, "notes_on_the_results": {"notes": ["Three bands meet at the valence top, to within 5 meV."]}, "run_times": {"this_property": ["r²SCAN+rVV10 single point with band energies, 5 runs (15 atoms, 18 k-points): from 12 s (bands at 20 k-points) to 41 s (bands at 320 k-points) on 16 vCPUs (Intel Xeon), summing to 2.2 min.", "BoltzTraP2, band interpolation and Boltzmann transport (15 atoms, 10 bands, 322 irreducible k-points): 7 s on 4 vCPUs (AMD EPYC).", "Together these used 36 vCPU-minutes."]}}